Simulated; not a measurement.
{"step": "CNC(CH3)NC* + O* → CNC(CH2)NC* + OH*", "face": "Co(0001)", "about": "Part of a network of reactions for the thermal atomic layer deposition of Co on itself. The slab was cut from the crystal at rev-vdW-DF2's lattice (a = 2.478, c = 4.003 Å), and is 6.0 Å thick, with its lowest 50% of atoms held. It's a magnet in rev-vdW-DF2, with up to 1.7 μB on an atom, and the learned potentials that proposed its structures take no spin. In rev-vdW-DF2's tests of this slab with Cl, CO and an adatom, a finer k-mesh than the energies' moved an energy of adsorption by up to 0.02 eV (1.2%), a wider cell (where the site was the same) by 0.01 eV (0.7%), and more held layers by 0.02 eV (0.9%), where the percentages are of those energies' mean size. r²SCAN+rVV10 makes the clean slab a stronger magnet than rev-vdW-DF2 does (1.80 μB an atom against 1.67), and can stand apart on it: counted from CH₄ and H₂, it puts a C atom 0.67 eV higher, against at most 0.13 on the pure metals without spin.", "method": "Plane-wave PAW DFT in our DFT code. rev-vdW-DF2 made the structures and vibrations, from starts that learned potentials proposed, and r²SCAN+rVV10, optB88-vdW and RPBE are single points on those structures. optB88-vdW is close kin to rev-vdW-DF2, so their agreement shows little, and RPBE has no dispersion, so it binds large fragments too weakly. A star marks what is adsorbed. Each fragment is alone in its cell on a clean face, where a film that grows is crowded and rough. Energies are electronic, with no zero-point energy unless they say so. The slab is Co64, with its lowest 32 atoms held, in a cell of 0.85 nm² by 25 Å, with a dipole correction. Its k-mesh is 2×2 shifted for structures and 3×3 shifted for energies, which are extrapolated from a Gaussian smearing of 0.2 eV. Each energy had a search for lower electronic states. rev-vdW-DF2's also tested for a magnet, and the other methods have spin only where it found one. Wavenumbers are with the slab held still, so by the reduced mass the stretch of a bond to one of its atoms is too low, by up to about half where that atom is much the lighter. Reactants and products are each at their lowest found, and apart, from runs that aren't among those timed here. Atoms count as bonded within 1.22 times the sum of their covalent radii plus 0.1 Å, and hollows of different stacking aren't told apart.", "search": "The learned potential PET-MAD began 18 scans and 40 guesses with the bonds half made, and refined the lowest, which it also tried at 24 other places. Another learned potential climbed from 32 copies of the lowest tops. DFT tried 3 of the lowest paths, and a lower one may exist. Moves between sites and conformers are taken to be faster than the step. One calculator jumped between all these structures, which is the likely cause of any warning on its trajectory's energy.", "known_errors": ["Against 15 barriers of small molecules on Ru, Rh, Ir and NiAl, derived from measurements (three are those of functionals that match molecular beams, one of them RPBE), the mean absolute error was 0.41 eV (46% of the mean size) in rev-vdW-DF2, 0.50 (55%) in r²SCAN+rVV10, 0.35 (39%) in optB88-vdW and 0.16 (18%) in RPBE. On average rev-vdW-DF2 put the 7 from the gas 0.56 eV (77%) too low, the 5 splittings on the surface 0.29 eV (31%) too low and the 3 recombinations 0.28 eV (22%) too high. In rev-vdW-DF2, 29 differences between them of over 0.2 eV (0.87 on average) were 58% off, and 86% had the right sign. So rev-vdW-DF2 missed our pass mark (0.2 eV and 25%, with differences under 50% off and 85% right in sign). RPBE met it. Trends between faces are barely tested. No measured case had a halogen, a precursor or a large ligand, or was on Mo or a silicide.", "A random 162 steps were searched again on PET-MAD alone, about three times as hard and from another seed. In rev-vdW-DF2 its top was over 0.1 eV lower (about 14% of a typical barrier) in 24, and that much higher in 11. Only 10 of the lower ones were converged saddles that lead to the products, and those were at most 0.5 eV lower.", "As a test of the program alone, VASP made r²SCAN+rVV10 single points on the same structures for 1099 steps of smaller fragments without spin. Its barriers differed from our DFT code's by a mean 0.004 eV (0.6% of their mean size), and by at most 0.03."], "outcome": "The top is a saddle that was converged on DFT's forces, with a negative curvature along its mode. DFT relaxations from its two sides gave the structures before and after it. Those could stop at 0.05 eV/Å, so either may be a shelf and no true minimum.", "top_above_the_reactants_eV": {"rev-vdW-DF2": 1.32, "r²SCAN+rVV10": 1.26, "optB88-vdW": 1.39, "RPBE": 1.77, "range": "0.51 eV, 36% of their mean size (0.13 eV without RPBE)"}, "reaction_energy_eV": {"rev-vdW-DF2": 0.92, "r²SCAN+rVV10": 0.73, "optB88-vdW": 0.93, "RPBE": 0.98, "range": "0.25 eV, 28% of their mean size (0.20 eV without RPBE)", "signs": "agree"}, "rates": {"about": "By transition-state theory, at kT/h over the highest in free energy of the top and the two sides, with no tunnelling, diffusion or count of equivalent paths. Where two fragments meet, a constant is per site, and is to be multiplied by both coverages. The adsorbate's atoms vibrate harmonically on a rigid slab, with imaginary modes and those under 50 cm⁻¹ raised to that, which understates the entropy of what is loosely bound.", "°C": [200, 300, 400], "forward": {"rev-vdW-DF2_zero_point_change_to_the_top_eV": -0.15, "rev-vdW-DF2_prefactor_over_the_top_at_300_°C_per_s": "3.8e+11", "log10_rate_constant_per_s": {"rev-vdW-DF2": [-1.0, 1.2, 2.8], "r²SCAN+rVV10": [-0.3, 1.8, 3.2], "optB88-vdW": [-1.7, 0.6, 2.3], "RPBE": [-5.7, -2.7, -0.6], "range": [5.4, 4.5, 3.8], "range_without_RPBE": [1.4, 1.2, 0.9]}}, "backward": {"rev-vdW-DF2_zero_point_change_to_the_top_eV": -0.11, "rev-vdW-DF2_prefactor_over_the_top_at_300_°C_per_s": "5.0e+11", "log10_rate_constant_per_s": {"rev-vdW-DF2": [8.7, 9.2, 9.5], "r²SCAN+rVV10": [7.2, 8.0, 8.5], "optB88-vdW": [8.0, 8.6, 9.0], "RPBE": [4.5, 5.8, 6.6], "range": [4.2, 3.4, 2.9], "range_without_RPBE": [1.5, 1.2, 1.0]}}}, "in_rev-vdW-DF2": {"apart": {"CNC(CH3)NC*": "C to 3 Co (×2)", "O*": "O to 3 Co", "CNC(CH2)NC*": "C to 3 Co (×2)", "OH*": "O to 3 Co"}, "along_the_path": {"before": {"eV_against_the_top_on_the_structures_mesh": -1.34, "parting_C4–H7_Å": 1.1, "forming_H7–O10_Å": 4.59, "bonded": "C to 3 Co (×2); O to 3 Co"}, "top": {"eV_against_the_top_on_the_structures_mesh": 0.0, "parting_C4–H7_Å": 1.5, "forming_H7–O10_Å": 1.18, "bonded": "C to 3 Co (×2); N to 1 Co; O to 3 Co"}, "after": {"eV_against_the_top_on_the_structures_mesh": -0.42, "parting_C4–H7_Å": 4.33, "forming_H7–O10_Å": 0.97, "bonded": "C to 3 Co (×2); O to 3 Co"}}, "at_the_top": {"bonds_to_the_slab_Å": {"C1–Co(s)": [1.88, 1.9, 1.95], "N2–Co(s)": [2.25], "C9–Co(s)": [1.86, 1.88, 2.0], "O10–Co(s)": [1.92, 1.94, 2.01]}, "own_bonds_Å": {"C1–N2": 1.31, "N2–C3": 1.39, "C3–C4": 1.4, "C3–N8": 1.39, "N8–C9": 1.29, "H7–O10": 1.18}, "bader_charge_e": -1.81, "bader_charges_e": {"C1": 0.14, "N2": -1.14, "C3": 0.78, "C4": -0.13, "N8": -1.16, "C9": 0.18, "O10": -1.04}, "work_function_eV": {"clean": 5.21, "with_it": 5.03}, "d_band_centre_of_the_bonded_atoms_when_clean_eV": -1.39, "moment_of_the_cell_μB": {"clean": 106.89, "with_it": 104.11}, "largest_move_of_a_slab_atom_Å": 0.12, "wavenumbers_cm-1": "1313i 133 162 195 256 277 293 301 384 417 449 465 474 535 600 635 641 697 838 905 930 1148 1170 1193 1329 1350 1448 1494 3038 3136", "structure_Å": "C1 0.00 0.00 1.29; N2 -0.77 -0.58 2.17; C3 -0.53 -1.87 2.63; C4 -1.50 -2.59 3.36; H5 -1.13 -3.43 3.95; H6 -2.35 -2.03 3.74; H7 -2.05 -3.48 2.29; N8 0.60 -2.55 2.22; C9 1.38 -2.11 1.28; O10 -2.36 -4.12 1.34; Co(s) -1.28 -0.66 -0.02; Co(s) 1.32 -0.64 0.12; Co(s) 0.05 1.49 0.12; Co(s) 0.07 -2.85 -0.03; Co(s) 2.58 -2.81 0.05; Co(s) -1.15 -4.96 0.07; Co(s) -2.46 -2.76 -0.02; Co(s) -3.70 -4.96 0.11"}}, "run_times": ["a search for a fragment's poses with the learned potential PET-MAD (73 atoms): 510 s on 16 vCPUs (AMD EPYC).", "a search for a step's saddles with the learned potential PET-MAD (74 atoms): 1,295 s on 16 vCPUs (Intel Xeon).", "rev-vdW-DF2 search for a saddle and its ends in our DFT code, with the learned potential PET-MAD choosing the steps (74 atoms): 2,065 s on 16 vCPUs (AMD EPYC).", "rev-vdW-DF2 relaxation of a slab in our DFT code (64 atoms): 82 s on 16 vCPUs (Intel Xeon).", "rev-vdW-DF2 single point on a slab in our DFT code, with a search for lower electronic states, 3 runs (64 to 74 atoms): 125 to 436 s each on 16 vCPUs (AMD EPYC, Intel Xeon).", "r²SCAN+rVV10 single point on a slab in our DFT code, with a search for lower electronic states, 2 runs (64 to 74 atoms): 301 to 1,293 s each on 16 vCPUs (AMD EPYC, Intel Xeon).", "optB88-vdW single point on a slab in our DFT code, with a search for lower electronic states, 2 runs (64 to 74 atoms): 136 to 169 s each on 16 vCPUs (AMD EPYC).", "RPBE single point on a slab in our DFT code, with a search for lower electronic states, 2 runs (64 to 74 atoms): 103 to 337 s each on 16 vCPUs (AMD EPYC, Intel Xeon).", "searches for saddles and their ends with a learned potential, and not DFT (74 atoms): 17 s on one shared H100.", "rev-vdW-DF2 force constants of an adsorbate by finite differences in our DFT code, 2 runs (74 atoms): 709 to 1,210 s each on 16 vCPUs (AMD EPYC, Intel Xeon)."]}